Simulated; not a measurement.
{"property": "capture of carriers at a defect's level", "host": "Hf₀.₅Zr₀.₅O₂ in hafnia's polar orthorhombic form, with Hf and Zr in alternate (001) planes", "formula": "HfZrO4", "space_group": "Pc", "defect": "Mg on a site of Hf next to Ta on a site of Hf", "symbol": "Mg_Hf–Ta_Hf", "level": "(-1/-2)", "series": ["Capture at the levels of Mg_Hf–Ta_Hf in Hf₀.₅Zr₀.₅O₂ in hafnia's polar orthorhombic form, with Hf and Zr in alternate (001) planes", "Capture at the (-1/-2) level of Mg_Hf in Hf₀.₅Zr₀.₅O₂ in hafnia's polar orthorhombic form, with Hf and Zr in alternate (001) planes, alone and with a neighbouring defect", "Capture at the (-1/-2) level of Ta_Hf in Hf₀.₅Zr₀.₅O₂ in hafnia's polar orthorhombic form, with Hf and Zr in alternate (001) planes, alone and with a neighbouring defect"], "method": "Every value is calculated by DFT, and not measured, in our plane-wave PAW DFT code. Each is under its method's name: the screened hybrid HSE06; DD-r²SCAN, which is r²SCAN with a share of 1/ε∞ = 0.205 of unscreened exact exchange; the middle-range hybrid HISS; or plain r²SCAN, whose gap is too narrow. The cell has 144 sites, on r²SCAN's lattice, with one mean-value k-point and smooth cutoffs centred on 510 eV (HSE06 and HISS) and 540 eV (DD-r²SCAN and r²SCAN). Each charge's start came from a search of many sites, shapes and spins in r²SCAN and HSE06, on an earlier build, or from further HSE06 relaxations that bettered it. HSE06 relaxed those starts. To find two states that a downhill path joins, one charge's structure is then given the other charge and relaxed. Each method relaxed both states at those spins, and followed each along the line through the minima, with closed shells kept unpolarised. Lower electronic states were searched for at both minima's structures, and not at the other points. The points take a looser SCF tolerance than the default, which moved a test's energy by under 0.2 meV. Where the carrier leaves its orbital on the defect, the difference of the two curves is extended as a straight line. Levels have Kumagai and Oba's correction (Phys. Rev. B 89, 195205), and count from that method's own band edges. The ions beyond the cell are added, as a second vibration that a point charge displaces, to the relaxation energies, Huang–Rhys factors, light, barriers and cross-sections. Cross-sections follow Alkauskas, Yan and Van de Walle (Phys. Rev. B 90, 075202), on each method's anharmonic curves. All take HSE06's electron–phonon coupling with the bands within 26 meV of the edge, uncorrected for the cell's charge, and a point charge's Sommerfeld factor at HSE06's harmonic mean mass. That analysis is by our own code. There is no spin–orbit coupling, dispersion term, vibrational entropy or narrowing of the gap by vibrations.", "lab_check": {"result": "This kind missed most of the marks that were set before it was compared with measurements. Only its levels passed. The figures are HSE06's, mostly for Si, Ge and GaN, and no gate oxide or silicon nitride was checked.", "levels": "Passed in HSE06 and DD-r²SCAN, and missed in the other two. 55 of 57 were found, and missed by 0.13 eV on average (10% of the gap), and by up to 0.67. DD-r²SCAN's missed by 0.13, HISS's by 0.18 and r²SCAN's by 0.28. Differences within a host missed by 0.14 eV, which is 90% of their mean size, though those over 0.2 eV had the right sign in 93% of pairs. The only three in oxides (Ga₂O₃ and ZnO) were all about 0.4 eV too shallow (34 to 71% of their depth). HSE06's gaps of GaN and AlN are 8% too narrow, and the other hybrids' 5 to 16% too wide. Oxides' gaps may be further off.", "relaxation_energies": "Missed. 20 were too large by 0.17 eV on average (53% of the measured mean), as an offset and not a factor, and the other hybrids' were larger still. In GaN about 0.07 eV of that comes from how the measured ones are defined. Changes within a host were good to 28%, and those over 0.1 eV had the right sign in 96% of pairs. Ten phonon energies were 37% too low, largely as they leave out the ions beyond the cell.", "light": "Missed. All 16 energies were too low, by 0.45 eV on average (17%; DD-r²SCAN's missed by 12% and HISS's by 11%) and by up to 1.3 in ZnO, though changes over 0.2 eV within a host all had the right sign. Ten widths in GaN were within 11% on average, but their order was unreliable.", "cross_sections": "Missed badly. 30 of 44 got a value. The 16 that release under three times their relaxation energy were off by a median factor of 10, and by up to 10⁵. The other 14 were off by a median factor of about 6,000, and by up to 10¹⁰ or more, nearly all too low, as were all 7 at attractive centres.", "barriers": "Missed. The cross-sections' own had a value for only 11, which missed by 0.02 eV on average, or as much as their size. Of the 16 classical barriers on the curves, 8 were under 0.1 eV, and the rest were 0.12 to 2.3 eV. So a high barrier or a small cross-section here doesn't show that the real capture is slow."}, "known_error": "A random sample, of 69 levels of 25 defects, was repeated in HSE06 in a cell about twice as large, at one k-point. In gaps over 2 eV the levels moved by 0.3% of the gap on average, the relaxation energies by 1.5% of their mean and the barriers by 5% of theirs. In narrower gaps those were 1.3%, 7% and 27%, the last mostly in a few cases. Cross-sections typically moved under twofold, but at worst by over 10⁵ (in Ge). By the later, fuller set of those repeats, about one in nine distances between the minima, and one in seven Huang–Rhys factors, moved by 10% or more. Searching 26 crossings in all coordinates changed their barriers by about 20% of their mean, and lowered 5 by over 0.1 eV. In a small cell, VASP's HSE06 repeated 172 sums of the two relaxation energies to 0.3% of their mean in the wider gaps, and to 0.5% in the narrower. In one more it ended in another electronic state, and was 55% higher. A barrier that rests on an extended curve is rough. Searching 61 defects again, with three times the random moves, found a lower state at 7 of their 183 stable charges (4%).", "definitions": "Q is the mass-weighted distance along the straight line from the higher charge's minimum (x = 0) to the lower's (x = 1). A charge's relaxation energy is its energy at the other's structure above its own minimum. Its phonon energy is from the cell's curvature along Q about that minimum, and its Huang–Rhys factor counts the phonons in its relaxation. A barrier on the curves is the least classical energy at which the two states meet, with the carrier at its band's edge. Tunnelling or a crossing off the line can make a real activation energy far lower, and a repulsive centre's field adds to it. Marcus's is (released − λ)²/4λ, for the mean relaxation energy λ, where the two are within twofold. A capture is inverted if it releases more than the final charge's relaxation energy. Light's energies are vertical ones, between the level and that band's edge. They're given where they lie in the gap and both charges keep the carrier on the defect, and don't show that it glows. A width is at half height, for a Gaussian. It takes one vibration along the line for all those in the cell, and so is narrower than they would give wherever soft and stiff ones both take part. A cross-section is for direct capture by many phonons alone, into one final structure, and is the coefficient over √(3kT/m), with the density-of-states mass. It leaves out capture through excited or hydrogen-like states, other vibrations, Auger capture and light, so a real one can be far larger. The carrier is taken to be in its band, though many oxides trap holes by themselves. A host's atom between the sites, with an empty site beside it, has sometimes just swung aside by about 1 Å, with its bonds whole. A small v is a vacancy.", "notes_with_values_in_HSE06_unless_they_name_another_method": ["In this host HSE06 traps a hole with no defect, about 0.35 eV from its band's edge. So a defect binds one only by as much as its level is deeper than that."], "band_gap_eV": {"HSE06": 5.62, "DD-r²SCAN": 6.33, "HISS": 6.49, "r²SCAN": 4.47}, "level_above_valence_band_eV": {"HSE06": 4.99, "DD-r²SCAN": 5.33, "HISS": 5.52, "r²SCAN": 4.26}, "distance_between_the_minima_u½Å": {"HSE06": 1.5, "DD-r²SCAN": 1.53, "HISS": 1.51, "r²SCAN": 1.41}, "longest_move_of_an_atom_Å": {"HSE06": 0.11, "DD-r²SCAN": 0.11, "HISS": 0.11, "r²SCAN": 0.09}, "part_of_each_relaxation_energy_from_ions_beyond_the_cell_eV": 0.29, "states": [{"charge": -1, "net_spin_μB": 0, "structure_in_HSE06": "One Mg lies on a 7-fold site of Hf, with 7 O at 2.07 to 2.66 Å. One Ta lies on a 7-fold site of Hf, with 7 O at 1.94 to 2.24 Å. Those two atoms are 3.63 Å apart.", "relaxation_energy_eV": {"HSE06": 0.91, "DD-r²SCAN": 0.96, "HISS": 1.02, "r²SCAN": 0.79}, "phonon_energy_meV": {"HSE06": 49, "DD-r²SCAN": 50, "HISS": 53, "r²SCAN": 46}, "Huang_Rhys_factor": {"HSE06": 16.0, "DD-r²SCAN": 17.0, "HISS": 17.0, "r²SCAN": 14.0}}, {"charge": -2, "net_spin_μB": 1, "structure_in_HSE06": "One Mg lies on a 7-fold site of Hf, with 7 O at 2.06 to 2.60 Å. One Ta lies on a 7-fold site of Hf, with 7 O at 2.01 to 2.31 Å. Those two atoms are 3.59 Å apart.", "relaxation_is_a_rough_one_from_an_extended_curve_in": "r²SCAN", "relaxation_energy_eV": {"HSE06": 0.84, "DD-r²SCAN": 0.9, "HISS": 0.98, "r²SCAN": 0.66}, "phonon_energy_meV": {"HSE06": 47, "DD-r²SCAN": 48, "HISS": 51, "r²SCAN": 42}, "Huang_Rhys_factor": {"HSE06": 15.0, "DD-r²SCAN": 16.0, "HISS": 17.0, "r²SCAN": 12.0}}], "electron_capture": {"reaction": "Mg_Hf–Ta_Hf(-1) + e⁻ → Mg_Hf–Ta_Hf(-2)", "centre": "repulsive", "energy_released_eV": {"HSE06": 0.62, "DD-r²SCAN": 1.0, "HISS": 0.97, "r²SCAN": 0.21}, "barrier_rests_on_an_extended_curve_in": "DD-r²SCAN", "barrier_on_the_curves_eV": {"HSE06": 0.02, "DD-r²SCAN": 0.0, "HISS": 0.0, "r²SCAN": 0.09}, "Marcus's_barrier_eV": {"HSE06": 0.02, "DD-r²SCAN": 0.0, "HISS": 0.0, "r²SCAN": 0.09}, "emitted_light_eV": {"DD-r²SCAN": 0.1}, "absorbed_light_that_frees_the_carrier_eV": {"HSE06": 1.54, "DD-r²SCAN": 1.97, "HISS": 1.99, "r²SCAN": 0.99}, "direct_multiphonon_cross_section_at_300_K_cm²": {"HSE06": 1.7e-16, "DD-r²SCAN": 2.8e-16, "HISS": 2.6e-16, "r²SCAN": 1.3e-17}, "its_range_among_the_hybrids_in_decades": 0.2, "in_HSE06": {"coupling_eV_per_u½Å": 0.053, "coupling_taken_at": "Mg_Hf–Ta_Hf(-2)", "Sommerfeld_factor_at_300_K": 0.015, "coefficient_at_300_K_cm³_per_s": 1.5e-09, "cross_section_cm²": {"150 K": 5.4e-17, "450 K": 2.7e-16}, "its_activation_energy_near_300_K_eV": 0.03}}, "hole_capture": {"reaction": "Mg_Hf–Ta_Hf(-2) + h⁺ → Mg_Hf–Ta_Hf(-1)", "centre": "attractive", "energy_released_eV": {"HSE06": 4.99, "DD-r²SCAN": 5.33, "HISS": 5.52, "r²SCAN": 4.26}, "barrier_on_the_curves_eV": {"HSE06": "over 2.5", "DD-r²SCAN": "over 2.5", "HISS": "over 2.5", "r²SCAN": "over 2.5"}, "Marcus's_barrier_eV": {"HSE06": "over 2.5", "DD-r²SCAN": "over 2.5", "HISS": "over 2.5", "r²SCAN": "over 2.5"}, "emitted_light_eV": {"HSE06": 4.08, "DD-r²SCAN": 4.36, "HISS": 4.5, "r²SCAN": 3.47}, "its_width_at_0_K_eV": {"HSE06": 0.55, "DD-r²SCAN": 0.56, "HISS": 0.58, "r²SCAN": 0.52}, "absorbed_light_that_frees_the_carrier_eV": {"DD-r²SCAN": 6.23}, "doubts_on_the_cross_section": "In HSE06 the capture releases over three times its relaxation energy, where one vibration gives far too little, and other routes usually take over. An attractive centre often captures much faster through its hydrogen-like states.", "direct_multiphonon_cross_section_at_300_K_cm²": {"HSE06": "under 1e-24", "DD-r²SCAN": "under 1e-24", "HISS": "under 1e-24", "r²SCAN": "under 1e-24"}, "in_HSE06": {"coupling_eV_per_u½Å": 0.016, "coupling_taken_at": "Mg_Hf–Ta_Hf(-1)", "Sommerfeld_factor_at_300_K": 18.0}}, "agreement_between_methods": {"the_level_lies": {"in the gap's upper half": "HSE06, DD-r²SCAN, HISS and r²SCAN"}, "the_lower_barrier_on_the_curves_is": {"the electron's": "HSE06, DD-r²SCAN, HISS and r²SCAN"}, "the_electron's_capture_is": {"not inverted": "HSE06, HISS and r²SCAN", "inverted": "DD-r²SCAN"}, "the_hole's_capture_is": {"inverted": "HSE06, DD-r²SCAN, HISS and r²SCAN"}, "range_of_λ_among_the_hybrids_as_percent_of_its_mean": 13}, "atoms_in_HSE06": {"orbital_that_takes_the_carrier": "By Löwdin's projections at x = 0.5 and one k-point, which can make like atoms differ, it has 67% on Ta1 (mostly d), and 3% on the half of the atoms that is furthest from the defect.", "bonds_and_near_distances_that_change_most_Å_from_-1_to_-2": ["Zr2–O1 2.243 → 2.121", "O1–Ta1 1.938 → 2.053", "O3–Zr3 2.330 → 2.231", "Zr1–O9 2.255 → 2.174", "O3–Ta1 2.042 → 2.121", "Hf1–O1 2.243 → 2.164"], "columns": "atom | place at x = 0, in Å from the defect's middle | move to x = 1, in Å | moments at x = 0 and 1, in μB | Bader charges likewise", "nearest_atoms": ["Mg1 | 1.35 1.21 0.06 | -0.03 -0.01 0.00 | 0.00 0.00 | 1.77 1.77", "Ta1 | -1.35 -1.21 -0.06 | 0.02 -0.01 0.03 | 0.00 0.70 | 3.11 2.69", "O1 | -2.22 -2.81 -0.73 | -0.05 -0.07 -0.07 | 0.00 0.03 | -1.33 -1.37", "O2 | -0.49 -0.06 -1.38 | 0.05 0.01 -0.01 | 0.00 0.02 | -1.31 -1.34", "O3 | -2.69 -0.29 1.17 | -0.07 0.00 0.06 | 0.00 0.03 | -1.36 -1.38", "O4 | -0.86 -2.22 1.67 | 0.01 0.01 0.03 | 0.00 0.01 | -1.35 -1.36", "O5 | 0.33 2.78 -0.82 | 0.00 0.01 0.01 | 0.00 0.00 | -1.41 -1.41", "O6 | 0.35 -2.23 -0.71 | 0.01 -0.06 -0.07 | 0.00 0.02 | -1.35 -1.36", "O7 | 1.82 2.14 1.88 | 0.00 0.01 0.00 | 0.00 0.00 | -1.39 -1.39", "O8 | 3.02 2.19 -0.84 | 0.00 -0.01 0.00 | 0.00 0.00 | -1.40 -1.40", "O9 | -0.15 0.10 1.13 | -0.01 0.06 0.07 | 0.00 0.03 | -1.39 -1.40", "O10 | 2.55 -0.25 1.25 | -0.01 0.00 -0.01 | 0.00 0.00 | -1.40 -1.40", "O11 | -2.98 -0.26 -1.28 | -0.01 0.03 -0.02 | 0.00 0.01 | -1.37 -1.37", "O12 | 2.34 -0.27 -1.33 | 0.02 -0.02 -0.01 | 0.00 0.00 | -1.41 -1.41", "Zr1 | -1.67 1.12 2.45 | -0.01 -0.01 -0.01 | 0.00 0.02 | 2.73 2.72", "Zr2 | -1.67 -3.92 -2.60 | -0.01 0.03 0.04 | 0.00 0.02 | 2.73 2.72", "Hf1 | -4.01 -3.94 -0.01 | 0.03 0.01 -0.02 | 0.00 0.01 | 2.78 2.77", "Zr3 | -4.33 -1.26 2.52 | 0.00 0.02 -0.01 | 0.00 0.01 | 2.74 2.73"]}, "curves_in_HSE06": {"columns": "x | Q in u½Å | the cell's energy in eV above its own minimum, of Mg_Hf–Ta_Hf(-1) | of Mg_Hf–Ta_Hf(-2). Brackets mark a point that the curve leaves out, as one charge's electrons are changing their state there or before it, and a dash one that wasn't obtained.", "points": ["-1.91 | -2.87 | 2.615 | –", "-1.43 | -2.14 | 1.411 | –", "-0.95 | -1.42 | 0.609 | –", "-0.47 | -0.70 | 0.145 | (0.901)", "0.00 | 0.00 | 0.000 | 0.550", "0.25 | 0.37 | 0.040 | 0.318", "0.50 | 0.75 | 0.159 | 0.144", "0.75 | 1.12 | 0.356 | 0.036", "1.00 | 1.50 | 0.628 | 0.000", "1.49 | 2.23 | 1.381 | 0.144", "2.00 | 3.00 | 2.463 | 0.604", "2.52 | 3.77 | 3.874 | 1.405", "3.05 | 4.57 | 5.683 | 2.607"]}, "host_crystal": {"primitive_cell_Å": ["0.0000 5.0511 0.0000", "-0.0077 0.0000 5.0781", "5.2654 0.0000 -0.0080"], "supercell_matrix": [[-2, 1, -1], [1, -2, -1], [-1, -2, 1]], "nearest_image_Å": 12.5, "means_over_directions_in_r²SCAN": {"optical_permittivity": 4.88, "static_permittivity": 23.6, "mean_longitudinal_optical_phonon_meV": 83}, "masses_of_one_band_and_valley_in_HSE06": {"electron": {"density_of_states": 1.8, "harmonic_mean": 1.8}, "hole": {"density_of_states": 2.5, "harmonic_mean": 1.7}}}, "run_times": ["HSE06 relaxation and search for lower electronic states in our DFT code, 3 runs (144 atoms): 36 to 59 s each on one H100.", "HSE06 in our DFT code: both charges' relaxations, the points of both curves, and the searches for lower electronic states (144 atoms): 244 s on one H100.", "HSE06 relaxation of the perfect supercell, and band edges in the primitive cell, in our DFT code (144 atoms): 24 s on one H200.", "HSE06 electron–phonon couplings with the band edges in our DFT code (144 atoms): 157 s on one H100.", "DD-r²SCAN in our DFT code: both charges' relaxations, the points of both curves, and the searches for lower electronic states (144 atoms): 345 s on one H100.", "DD-r²SCAN relaxation of the perfect supercell, and band edges in the primitive cell, in our DFT code (144 atoms): 24 s on one H200.", "HISS in our DFT code: both charges' relaxations, the points of both curves, and the searches for lower electronic states (144 atoms): 316 s on one H100.", "HISS relaxation of the perfect supercell, and band edges in the primitive cell, in our DFT code (144 atoms): 34 s on one H200.", "r²SCAN in our DFT code: both charges' relaxations, the points of both curves, and the searches for lower electronic states (144 atoms): 971 s on 32 vCPUs (Intel Xeon 6975P-C).", "r²SCAN relaxation of the perfect supercell, and band edges in the primitive cell, in our DFT code (144 atoms): 17 s on 32 vCPUs (AMD EPYC)."]}